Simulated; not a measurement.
{"formula": "SnSe", "space_group": "R3m", "property": "Raman spectrum", "method": {"name": "harmonic modes at Γ, from force constants by displacements in r²SCAN+rVV10, and Born charges and Raman tensors by perturbation theory in r²SCAN, with Placzek's formula for a powder's areas at 532 nm and 300 K, off resonance", "program": "The DFT code, with our own scripts for the modes, their symmetries and their areas", "known_error": "In our tests on 40 insulators, half of 110 measured Raman lines were met within 1.4%, and nine in ten within 7%."}, "notes": ["Strongest means of largest area. Widths aren't calculated, and a narrow line may stand taller.", "Stability away from Γ wasn't calculated.", "The remaining notes are on the crystal's structure and ground state.", "With spin–orbit coupling a gap in r²SCAN+rVV10 is usually too narrow, so it needn't be nearer the real one than the gap without."], "caution": "Some of these results are doubtful; see the notes after them.", "values": {"lines_allowed_by_symmetry": 2, "strongest_line_cm-1": null, "strongest_line_percent_of_area": null, "strongest_line_efficiency_1e-9_per_cm_per_sr": null, "total_efficiency_1e-9_per_cm_per_sr": null, "lines": [{"frequency_cm-1": 36, "symmetry": "E", "area_percent_of_strongest": null, "kinetic_energy_and_motion": "Se 60%, Sn 40%"}, {"frequency_cm-1": 65, "symmetry": "A1", "area_percent_of_strongest": null, "kinetic_energy_and_motion": "Se 60%, Sn 40%"}], "optical_modes_by_where_symmetry_allows_them": {"Raman and infrared": "A1 + E"}, "mean_electronic_permittivity": null}, "structure": {"cell": {"a": 4.224, "c": 10.494}, "sites": [["Sn", "3a", 0, 0, 0], ["Se", "3a", 0, 0, 0.4836]], "relaxed_in": "r²SCAN+rVV10", "starting_structure": "a calculated one from the Alexandria database"}, "ground_state": {"method": "r²SCAN+rVV10", "program": "dft", "energy_above_hull_meV_per_atom": 40, "magnetic_order": "none"}, "notes_on_the_results": {"notes": ["In r²SCAN+rVV10 the crystal has almost no gap, so any laser would be in resonance.", "In r²SCAN+rVV10 the least direct gap is only 0.17 eV, under our limit of 0.3 eV, below which the response to a field may not be converged.", "In r²SCAN+rVV10 the least direct gap is only 0.17 eV, under our limit of 0.7 eV, below which a response of third order depends strongly on the gap, and may not be converged. So the lines' areas, the permittivity and any longitudinal frequency are unsettled, and nothing that rests on them counts as a value.", "Its lines under 50 cm⁻¹ aren't counted among the strongest, in the shares or in the efficiencies. They lie close to the laser's own line, and their areas go nearly as the inverse square of an unsure frequency. As calculated, and in percent of the strongest line above 50 cm⁻¹, the area is 135 at 36 cm⁻¹.", "By the unsettled areas, the line of largest area above 50 cm⁻¹, at 65 cm⁻¹ and of symmetry A1, has an efficiency of 18368938 × 10⁻⁹ per cm and steradian.", "In the vibration at 65 cm⁻¹, with the largest move of an atom taken as 0.1 Å, the first-order changes of length include −0.09 to +0.10 Å for Sn–Se (2.90 to 3.10 Å long, and changing most at 3.10).", "With a least direct gap of only 0.17 eV in r²SCAN+rVV10, the Raman strengths are rough, and in our test a gap of 1.2 eV gave ZnO the wrong strongest line. They grow fast as a gap narrows, so any error in the gap shows in them, and a laser of 2.33 eV that is near the real gap, or above it, gives other strengths, by resonance.", "Polar modes are given at their transverse frequencies, with only the Raman area that is scattered within about 15 cm⁻¹ of those. Their longitudinal and oblique waves scatter at other frequencies, up to 119 cm⁻¹, and are left out of the lines, the total and the shares.", "Spin–orbit coupling, which this spectrum leaves out, closes the crystal's calculated gap, and if it closes the real one these values don't hold.", "The remaining notes are on the crystal's structure and ground state.", "The crystal lies 40 meV per atom above another structure of this formula, one from the Materials Project in space group Pnma.", "In r²SCAN+rVV10, a gap as narrow as this crystal's is often half the real one, or less."]}, "run_times": {"this_property": ["r²SCAN+rVV10 finite-difference Γ-point phonons with their ground state, 2 runs (2 atoms): 11 s (9×9×9 k-mesh) and 30 s (14×14×14 k-mesh) on 16 vCPUs (Intel Xeon).", "r²SCAN DFPT permittivity and Born charges with their ground state (2 atoms, 9×9×9 k-mesh, 14×14×14 k-mesh for the density and further k-points of its own for the field's response): 2.6 min on 4 vCPUs (Intel Xeon).", "r²SCAN DFPT Raman tensors and χ⁽²⁾ with their ground state (2 atoms, 6×6×6 k-mesh, 14×14×14 k-mesh for the density and further k-points of its own for the field's response): 4.3 min on 16 vCPUs (Intel Xeon).", "Together these used 90 vCPU-minutes."]}}